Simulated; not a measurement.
{"formula": "Na8ZrP4", "space_group": "Fd-3m", "property": "relaxed structure and formation energy", "method": {"name": "r²SCAN", "program": "dft", "known_error": "On compounds other than oxides and halides in our tests, it missed measured formation enthalpies by 0.06 eV per atom and volumes by 1.6% on average. Its competing phases and elements may have used any of our builds. Put on one zero, their energies agreed within 0.13 meV per atom in nine of ten, but about one magnetic run in fifty ended in another state."}, "notes": ["A learned potential took the relaxation's first steps, and DFT finished it. No distortion of lower symmetry was looked for, except any that an order of spins or orbitals brings, so the crystal may be unstable against one.", "The hull is built from a list of measured and predicted phases of these elements, in the same method. Most of those were relaxed by a learned potential and then loosely by DFT, which in a few left the potential's cell as it was.", "In our tests the cohesive energies of 22 transition metals missed by 0.4 eV per atom on average, and a compound carries its elements' errors in proportion.", "A label such as Na1 counts that element's sites, in the structure's order.", "Our list of phases has no other structure of this formula, so none was compared.", "The gap in r²SCAN is typically 20 to 30% too narrow, by our tests."], "structure": {"origin_choice": 2, "cell": {"a": 13.604}, "sites": [["Na", "16c", 0, 0, 0], ["Na", "48f", 0.4058, 0.125, 0.125], ["Zr", "8a", 0.125, 0.125, 0.125], ["P", "32e", 0.2323, 0.2323, 0.2323]], "relaxed_in": "r²SCAN", "before_relaxation": {"source": "a guess, made by putting other elements into another crystal's structure, and relaxing or resizing it with learned potentials", "space_group": "Fd-3m", "origin_choice": 2, "cell": {"a": 13.629}, "sites": [["Na", "16c", 0, 0, 0], ["Na", "48f", 0.4041, 0.125, 0.125], ["Zr", "8a", 0.125, 0.125, 0.125], ["P", "32e", 0.2321, 0.2321, 0.2321]]}}, "values": {"formation_energy_eV_per_atom": -0.659, "energy_above_hull_meV_per_atom": 0, "cohesive_energy_eV_per_atom": 2.8, "band_gap_eV": 1.97, "gap_is_direct": true, "least_direct_gap_eV": 1.97, "density_g_per_cm3": 2.11, "volume_Å3_per_atom": 24.21, "magnetic_order": "none", "dimensions_of_bonding": 3, "is_polar": false, "nearest_neighbours_Å": {"Zr–P": 2.53, "Na–P": 2.94, "Na–Zr": 2.95}, "neighbours": {"Na1": "2 Zr at 2.95 Å, 6 P at 3.18 Å and 6 Na at 3.21 Å", "Na2": "4 P (2 at 2.94 and 2 at 3.14 Å) and 2 Na at 3.21 Å [NaP₄, with angles of 82, 105 and 138°]", "Zr": "4 P at 2.53 Å and 4 Na at 2.95 Å [ZrP₄ tetrahedron]", "P": "1 Zr at 2.53 Å and 9 Na (3 at 2.94, 3 at 3.14 and 3 at 3.18 Å)"}, "lowest_mixture_of_other_formulas": [{"formula": "Na3P", "space_group": "P6_3/mmc", "share_of_atoms": 0.747, "formation_energy_eV_per_atom": -0.469, "structure_is_from": "the Materials Project"}, {"formula": "ZrP", "space_group": "P6_3/mmc", "share_of_atoms": 0.154, "formation_energy_eV_per_atom": -1.557, "structure_is_from": "the Materials Project"}, {"formula": "Na5P4", "space_group": "C2/m", "share_of_atoms": 0.099, "formation_energy_eV_per_atom": -0.513, "structure_is_by_analogy": true}], "energy_above_that_mixture_meV_per_atom": -18}, "notes_on_the_results": {"notes": ["Through its 6 P, Na1 shares faces with 6 Na and 2 Zr, edges with 6 Na, and corners with 18 Na (Na–P–Na 129 to 145°). Through its 4 P, Na2 shares faces with 2 Na, edges with 4 Na and 1 Zr, and corners with 18 Na (Na–P–Na 92 to 152°) and 2 Zr. Through its 4 P, Zr shares faces with 4 Na, edges with 6 Na, and corners with 12 Na.", "The formation energy is relative to bcc Na, ω-Zr (lower in r²SCAN than its usual form) and black P (measured enthalpies usually start from red P or else from white P, which lies higher).", "The relaxed crystal is itself among the listed phases, one built by analogy with a form of Na₈TiAs₄.", "No moments survive from a start with parallel spins.", "The band gap is direct, at Γ."]}, "run_times": {"relaxation_and_ground_state": ["The learned potential PET-MAD, first guess at the structure, which DFT may not use (26 atoms): 12 s on 4 vCPUs (Intel Xeon).", "r²SCAN single point, 2 runs (26 atoms): 20 s (16 k-points, spin-polarised) and 25 s (4×4×4 k-mesh) on 4 vCPUs (Intel Xeon).", "r²SCAN relaxation (26 atoms, 16 k-points, 4 steps): 25 s on 4 vCPUs (Intel Xeon).", "r²SCAN single point with band energies (26 atoms, 16 k-points, bands at 22 k-points): 4 s on 16 vCPUs (AMD EPYC).", "r²SCAN single point with band energies (26 atoms, 16 k-points, bands at 2 k-points): 15 s on 4 vCPUs (Intel Xeon).", "Together these used 7.5 vCPU-minutes."]}}